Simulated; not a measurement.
{"formula": "LiAg2AsBr6", "space_group": "R3", "property": "band gap", "method": {"name": "HSE06, without phonons or spin–orbit coupling, but for the values that name the coupling", "program": "dft", "known_error": "In our tests on 80 compounds of Cu or Ag, HSE06 missed the measured gap by 0.35 eV on average, and was usually too narrow."}, "notes": ["Coordinates of k are in the reciprocal axes of the conventional cell."], "structure": {"cell": {"a": 6.822, "c": 19.627}, "sites": [["Li", "3a", 0, 0, 0], ["Ag", "3a", 0, 0, 0.1669], ["Ag", "3a", 0, 0, 0.6668], ["As", "3a", 0, 0, 0.3438], ["Br", "9b", 0.0161, 0.3474, 0.0863], ["Br", "9b", 0.0237, 0.6843, 0.9276]], "relaxed_in": "r²SCAN+rVV10", "starting_structure": "a calculated one from the Alexandria database"}, "values": {"band_gap_eV": 3.02, "gap_type": "indirect", "valence_top_at": "zone-boundary point k = (0, 0.5, 1)", "conduction_bottom_at": "Γ", "least_direct_gap_eV": 3.19, "least_direct_gap_at": "Γ", "band_gap_with_spin_orbit_eV": 2.97}, "ground_state": {"method": "r²SCAN+rVV10", "program": "dft", "energy_above_hull_meV_per_atom": 39, "band_gap_eV": 2.23, "magnetic_order": "none"}, "notes_on_the_results": {"notes": ["The gap with spin–orbit coupling is HSE06's, less the 0.05 eV that the coupling takes from the gap in r²SCAN on this structure."]}, "run_times": {"this_property": ["HSE06 single point with band energies (10 atoms, 50 k-points, bands at 2 k-points): 53 s on 16 vCPUs (Intel Xeon).", "r²SCAN single point, 2 runs (10 atoms): 14 s (50 k-points) and 18 s (196 k-points) on 4 vCPUs (Intel Xeon).", "r²SCAN single point with band energies, 2 runs (10 atoms, 50 k-points): 15 s (bands at 10 k-points) and 26 s (bands at 41 k-points) on 4 vCPUs (Intel Xeon).", "r²SCAN+SOC single point with band energies (10 atoms, 50 k-points, with a search for the band edges over many further k-points): 37 s on 16 vCPUs (Intel Xeon).", "Together these used 29 vCPU-minutes.", "Of these, the runs added for a study of the band edges with spin–orbit coupling (methods run: r²SCAN, r²SCAN+SOC) used 15 vCPU-minutes.", "A calculation may also rest on runs that weren't added for it."]}}